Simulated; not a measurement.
{"formula": "Sr3Pd2", "space_group": "R-3", "property": "orbital make-up of the electronic states", "method": {"name": "r²SCAN, with Löwdin's projections of the states", "program": "our DFT code", "known_error": "In our tests on 61 crystals, our DFT code and VASP agreed within 0.05 eV on a centre and 1 point on a share nine times in ten, but another choice of orbitals often changes a share by 10 to 60% of itself, and typically moves a centre by 0.1 eV, or by 0.3 for an early metal's d and 0.7 for a metal's p."}, "notes": ["Our DFT code projects the states on free atoms' orbitals, made orthogonal by Löwdin's method, and our own script averages over energy, so counts and shares are approximate.", "A shell's centre is the mean energy of the middle 80% of its filled states, over all its element's atoms, and its marks are the means around their 10% and 90% points. Its count includes its share of the bonds, so a formally empty shell has one too.", "Energies are from the Fermi level, and states are counted down to −12 eV. A shell may have gaps between its marks, so its centre is a mean and needn't be a level. Weight in a distant band can pull a mark far out, and the centre too.", "Densities of states are of both spins, and are converged to about 5%, except beside narrow peaks and in dips. Those at the Fermi level are averaged over about 0.1 eV, so beside a steep edge they take in its tail.", "The rest of the states lies in shells that aren't named, such as most elements' outer s, or in no orbital, as between the atoms. Most metals' empty p shells aren't projected on, so their neighbours' counts and shares take in part of that weight.", "The empty d shell of Sr is projected on for the shares, and not for the counts.", "The d shell of Sr is wide enough to take in part of the neighbours' states, so its weight at the Fermi level can be too high."], "values": {"filled_shells": {"Pd 4d": {"electrons_per_atom": 9.7, "centre_eV": -2.63, "lower_mark_eV": -3.2, "upper_mark_eV": -2.1}}, "states_at_the_fermi_level_per_eV_per_atom": 0.39, "mean_states_per_eV_per_atom_in_ranges_from_the_fermi_level": {"−1.5 to 0 eV": 0.44, "−0.3 to 0 eV": 0.42, "0 to 0.3 eV": 0.36, "0 to 1.5 eV": 0.72}, "shares_at_the_fermi_level_percent": {"Sr 4d": 61, "Pd 4d": 8, "the rest": 31}, "states_at_the_fermi_level_per_eV_per_atom_of_its_element": {"Sr 4d": 0.39, "Pd 4d": 0.073}}, "structure": {"cell": {"a": 9.506, "c": 17.864}, "sites": [["Sr", "3a", 0, 0, 0], ["Sr", "6c", 0, 0, 0.2041], ["Sr", "18f", 0.0182, 0.2663, 0.5931], ["Pd", "18f", 0.0226, 0.6024, 0.5637]], "relaxed_in": "r²SCAN", "starting_structure": "a calculated one, made by putting other elements into a structure from the Materials Project or the Crystallography Open Database and relaxing it with the learned potential PET-OMat"}, "ground_state": {"method": "r²SCAN", "program": "our DFT code", "energy_above_hull_meV_per_atom": 0, "magnetic_order": "none"}, "notes_on_the_results": {"notes": ["Within 1.5 eV of the Fermi level the density of states, per eV and atom and averaged over about 0.1 eV, is highest (1.21) at +1.40 eV. Within 1.5 eV of the Fermi level it is lowest (0.27) at −0.95 eV."]}, "run_times": {"this_property": ["Our DFT code, r²SCAN single point with density of states, 2 runs (15 atoms, 5×5×5 k-mesh, 9×9×9 k-mesh for the density of states): 53 to 58 s each on 16 vCPUs (AMD EPYC).", "Of these, the runs added for the analysis of the shells (methods run: r²SCAN) used 15 vCPU-minutes.", "Of these, the runs added for the analysis of the Fermi level (methods run: r²SCAN) used 14 vCPU-minutes.", "A calculation may also rest on runs that weren't added for it."]}}